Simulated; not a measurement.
{"formula": "CsSrCuF6", "space_group": "Imma", "property": "magnetic ground state among collinear orders", "method": {"name": "r²SCAN", "program": "dft", "known_error": "On insulators without a U in our tests, it told rightly whether a magnet has a net moment or is an antiferromagnet in 124 of 135, missed measured ordered moments by 0.4 μB on average, and gave an order to 9 of 22 that really have none. Its competing phases and elements may have used any of our builds. Put on one zero, their energies agreed within 0.13 meV per atom in nine of ten, but about one magnetic run in fifty ended in another state."}, "notes": ["The moments are spins alone, and a site's is that within a sphere whose radius is about 0.4 of its atom's shortest bond.", "A label such as F3 counts that element's sites, in the structure's order."], "caution": "Some of these results are doubtful; see the notes after them.", "values": {"magnetic_order": "antiferromagnetic", "kind_of_order_is_decided_in_this_method": true, "net_moment_μB_per_formula_unit": 0.0, "site_moments_μB": {"Cu": [1.18, -1.18], "F3": [0.13, -0.13]}, "list_of_orders": [{"order": "the ground state's order (spins opposed in all of the Cu–Cu pairs at 3.68 Å and all at 6.54 Å)", "energy_meV_per_magnetic_atom": -76}, {"order": "spins opposed in all of the Cu–Cu pairs at 3.68 Å and half at 6.54 Å", "energy_meV_per_magnetic_atom": -74}, {"order": "spins opposed in all of the Cu–Cu pairs at 3.68 Å and none at 6.54 Å", "energy_meV_per_magnetic_atom": -72}, {"order": "spins opposed in half of the Cu–Cu pairs at 3.68 Å and half at 6.54 Å", "energy_meV_per_magnetic_atom": -40}, {"order": "parallel spins", "energy_meV_per_magnetic_atom": 0}]}, "structure": {"cell": {"a": 7.418, "b": 8.128, "c": 10.229}, "sites": [["Cs", "4e", 0, 0.25, 0.5996], ["Sr", "4a", 0, 0, 0], ["Cu", "4c", 0.25, 0.25, 0.25], ["F", "4e", 0, 0.25, 0.2026], ["F", "4e", 0, 0.25, 0.8855], ["F", "16j", 0.2232, 0.0864, 0.378]], "relaxed_in": "r²SCAN", "starting_structure": "a calculated one from the Alexandria database"}, "ground_state": {"method": "r²SCAN", "program": "dft", "energy_above_hull_meV_per_atom": 9}, "notes_on_the_results": {"notes": ["By their coarse meshes of k-points, the list's energies can be several meV off.", "Spins are opposed in all of the Cu–Cu pairs at 3.71 Å. The spins form alternating (101) layers, 3.0 Å apart. The pairs that F bridges at over 140° are Cu–F–Cu at 3.71 Å (151°), all opposed.", "This is the lowest state found from eight collinear starts. The list's distances and energies, per Cu, are from rougher runs with fewer k-points, on the structure relaxed from parallel spins. With the two compared states relaxed and with the full k-points, this state lies 89 meV per Cu below parallel spins. The list leaves out further states, from −4.5 up.", "Without a U, the gap in r²SCAN of a compound with moments on an open d shell can be several times too narrow."]}}